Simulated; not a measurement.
{"formula": "TcBr3", "space_group": "P6_3/mcm", "property": "band gap", "method": {"name": "HSE06, without phonons or spin–orbit coupling", "program": "dft", "known_error": "In our one test on a magnet of a 4d or 5d metal HSE06's gap was about 2 eV wider than the measured one, and in 44 magnetic insulators of 3d metals it missed by 0.7 eV on average."}, "notes": ["Whether the gap is direct is judged in the zone of the magnetic cell, which is twice as large as the crystal's primitive cell and folds its bands.", "The remaining notes are on the crystal's structure and ground state.", "A real form can lie above another if it is made at high pressure or temperature. DFT can also misrank two forms, as r²SCAN puts rutile above anatase, and hcp Co above bcc.", "r²SCAN+rVV10 can choose the wrong magnetic order, or give one to a crystal that really has none."], "caution": "The crystal's structure or ground state is in some doubt; see the notes after the results.", "structure": {"cell": {"a": 6.457, "c": 6.133}, "sites": [["Tc", "2b", 0, 0, 0], ["Br", "6g", 0.3132, 0, 0.25]], "relaxed_in": "r²SCAN+rVV10", "starting_structure": "a calculated one from the Materials Project"}, "values": {"band_gap_eV": 1.48, "gap_type": "indirect", "least_direct_gap_eV": 1.55}, "ground_state": {"method": "r²SCAN+rVV10", "program": "dft", "energy_above_hull_meV_per_atom": 37, "band_gap_eV": 0.09, "magnetic_order": "antiferromagnetic"}, "notes_on_the_results": {"notes": ["HSE06 was started in more than one way, since it can stay in whichever state of an open shell it begins with.", "The run that is given began from a filling of the orbitals that a search in PBEsol+U had found, with a U on the d or f orbitals in its semilocal first stage alone.", "It ends 14 meV per atom below the state that HSE06 reaches from r²SCAN+rVV10's moments alone, on the same structure.", "Its orbitals have less symmetry than the structure, which wasn't relaxed in that state.", "A distortion would probably widen the gap, and an edge may lie at only some of the k-points that the structure makes equivalent.", "The remaining notes are on the crystal's structure and ground state.", "Another structure of this formula, one built by analogy with a form of TcCl₃, in space group R-3m, lies 27 meV per atom below the crystal.", "In its magnetic order, a distortion strains the crystal by up to 0.5% and shifts atoms by up to 0.05 Å, which is averaged out in the structure that is given."]}, "run_times": {"this_property": ["HSE06 single point with band energies (16 atoms, 24 k-points, bands at 3 k-points, spin-polarised): 98 s on 16 vCPUs (AMD EPYC).", "PBEsol+U single point (16 atoms, 16 k-points, spin-polarised): 36 s on 4 vCPUs (Intel Xeon).", "PBEsol+U single point (16 atoms, 16 k-points, spin-polarised): 17 s on 16 vCPUs (Intel Xeon).", "PBEsol+U search for the lowest filling of the orbitals (16 atoms, 16 k-points, spin-polarised, light settings): 19 min on 4 vCPUs (Intel Xeon).", "HSE06 single point with band energies, 2 runs (16 atoms, 24 k-points, spin-polarised): 13 min (bands at 2 k-points) and 13 min (bands at 3 k-points) on 32 vCPUs (Intel Xeon).", "Together these used 15 vCPU-hours."]}}